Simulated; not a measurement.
{"formula": "CsAgHgCl4", "space_group": "P2_1/m", "property": "orbital make-up of the electronic states", "method": {"name": "r²SCAN+rVV10, with Löwdin's projections of the states", "program": "our DFT code", "known_error": "In our tests on 61 crystals, our DFT code and VASP agreed within 0.05 eV on a centre and 1 point on a share nine times in ten, but another choice of orbitals often changes a share by 10 to 60% of itself, and typically moves a centre by 0.1 eV, or by 0.3 for an early metal's d and 0.7 for a metal's p."}, "notes": ["Our DFT code projects the states on free atoms' orbitals, made orthogonal by Löwdin's method, and our own script averages over energy, so counts and shares are approximate.", "A shell's centre is the mean energy of the middle 80% of its filled states, over all its element's atoms, and its marks are the means around their 10% and 90% points. Its count includes its share of the bonds, so a formally empty shell has one too.", "Energies are from the valence-band top, and states are counted down to −12 eV, or −17 for Cs 5p, Hg 5d and Cl 3p. A shell may have gaps between its marks, so its centre is a mean and needn't be a level. Weight in a distant band can pull a mark far out, and the centre too.", "The shares of the highest filled and the lowest empty state are means over any states that are degenerate with them. Those within 0.3 eV can differ, since a flatter band nearby can outweigh that state.", "The empty d shell of Cs isn't projected on, so the other atoms' shares take in part of that weight.", "These states are calculated without spin–orbit coupling, which would split Cs 5p and Hg 5d.", "The remaining notes are on the crystal's structure and ground state.", "r²SCAN+rVV10 puts Cu's and Ag's filled d levels too high, so such a compound's gap is typically 1 to 2 eV too narrow, and can close."], "caution": "Some of these results are doubtful; see the notes after them.", "structure": {"cell": {"a": 6.308, "b": 7.189, "c": 9.322, "beta": 104.72}, "sites": [["Cs", "2e", 0.2454, 0.25, 0.0603], ["Ag", "2e", 0.1067, 0.25, 0.4999], ["Hg", "2e", 0.7591, 0.25, 0.6615], ["Cl", "2e", 0.481, 0.25, 0.4288], ["Cl", "2e", 0.6812, 0.25, 0.9085], ["Cl", "4f", 0.0744, -0.001, 0.7126]], "relaxed_in": "r²SCAN+rVV10", "starting_structure": "a calculated one from the Alexandria database"}, "values": {"filled_shells": {"Cs 5p": {"electrons_per_atom": 6.0, "centre_eV": -7.12, "lower_mark_eV": -7.3, "upper_mark_eV": -6.6}, "Ag 4d": {"electrons_per_atom": 9.9, "centre_eV": -1.92, "lower_mark_eV": -3.3, "upper_mark_eV": -0.5}, "Hg 5d": {"electrons_per_atom": 10.0, "centre_eV": -6.22, "lower_mark_eV": -6.6, "upper_mark_eV": -4.2}, "Cl 3p": {"electrons_per_atom": 5.6, "centre_eV": -2.38, "lower_mark_eV": -4.5, "upper_mark_eV": -0.9}}, "shares_within_0.3_eV_of_the_valence_band_top_percent": {"Cl 3p": 52, "Ag 4d": 46, "the rest": 2}, "shares_within_0.3_eV_of_the_conduction_band_bottom_percent": {"Cl 3p": 30, "Ag 4d": 1, "Hg 5d": 1, "the rest": 68}, "shares_of_the_highest_filled_state_percent": {"Cl 3p": 59, "Ag 4d": 40, "the rest": 1}, "shares_of_the_lowest_empty_state_percent": {"Cl 3p": 26, "Ag 4d": 2, "Hg 5d": 1, "the rest": 72}}, "ground_state": {"method": "r²SCAN+rVV10", "program": "our DFT code", "energy_above_hull_meV_per_atom": 51, "magnetic_order": "none"}, "notes_on_the_results": {"notes": ["The highest energy at which Cs 5p holds most of the states is −6.95 eV, and the next band begins 0.35 eV above that.", "The rest of the states lies in shells that aren't named, such as most elements' outer s, or in no orbital, as between the atoms. At the conduction-band bottom it is so large that the named shells are a poor description. Most metals' empty p shells aren't projected on, so their neighbours' counts and shares take in part of that weight."]}, "run_times": {"this_property": ["Our DFT code, r²SCAN+rVV10 single point with density of states (14 atoms, 48 k-points, 432-point k-mesh for the density of states): 41 s on 16 vCPUs (Intel Xeon)."]}}